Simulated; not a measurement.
{"formula": "La2TiRh3Ge4", "space_group": "P-4m2", "property": "orbital make-up of the electronic states", "method": {"name": "r²SCAN, with Löwdin's projections of the states", "program": "our DFT code", "known_error": "In our tests on 61 crystals, our DFT code and VASP agreed within 0.05 eV on a centre and 1 point on a share nine times in ten, but another choice of orbitals often changes a share by 10 to 60% of itself, and typically moves a centre by 0.1 eV, or by 0.3 for an early metal's d and 0.7 for a metal's p."}, "notes": ["Our DFT code projects the states on free atoms' orbitals, made orthogonal by Löwdin's method, and our own script averages over energy, so counts and shares are approximate.", "A shell's centre is the mean energy of the middle 80% of its filled states, over all its element's atoms, and its marks are the means around their 10% and 90% points. Its count includes its share of the bonds, so a formally empty shell has one too.", "Energies are from the Fermi level, and states are counted down to −12 eV, or −17 for La 5d, Ti 3d, Ge 4s and Ge 4p. A shell may have gaps between its marks, so its centre is a mean and needn't be a level. Weight in a distant band can pull a mark far out, and the centre too.", "Densities of states are of both spins, and are converged to about 5%, except beside narrow peaks and in dips. Those at the Fermi level are averaged over about 0.1 eV, so beside a steep edge they take in its tail.", "The rest of the states lies in shells that aren't named, such as most elements' outer s, or in no orbital, as between the atoms. Most metals' empty p shells aren't projected on, so their neighbours' counts and shares take in part of that weight.", "The d shell of La is wide enough to take in part of the neighbours' states, so its weight in the filled states and at the Fermi level can be too high.", "The f shell of La is empty in the free atom, so its count is mixed in from other states, and its weight in the filled states and at the Fermi level depends much on the projection."], "structure": {"cell": {"a": 4.251, "c": 10.617}, "sites": [["La", "2g", 0, 0.5, 0.2598], ["Ti", "1a", 0, 0, 0], ["Rh", "1b", 0.5, 0.5, 0], ["Rh", "2g", 0, 0.5, 0.6197], ["Ge", "1c", 0.5, 0.5, 0.5], ["Ge", "1d", 0, 0, 0.5], ["Ge", "2g", 0, 0.5, 0.8587]], "relaxed_in": "r²SCAN", "starting_structure": "a calculated one from the Alexandria database"}, "values": {"filled_shells": {"La 5d": {"electrons_per_atom": 2.1, "centre_eV": -2.55, "lower_mark_eV": -7.7, "upper_mark_eV": -0.4}, "La 4f": {"electrons_per_atom": 0.2, "centre_eV": -1.61, "lower_mark_eV": -4.8, "upper_mark_eV": -0.2}, "Ti 3d": {"electrons_per_atom": 2.8, "centre_eV": -1.55, "lower_mark_eV": -4.6, "upper_mark_eV": -0.3}, "Rh 4d": {"electrons_per_atom": 8.4, "centre_eV": -2.6, "lower_mark_eV": -4.5, "upper_mark_eV": -1.0}, "Ge 4s": {"electrons_per_atom": 1.4, "centre_eV": -8.9, "lower_mark_eV": -10.4, "upper_mark_eV": -5.0}, "Ge 4p": {"electrons_per_atom": 2.8, "centre_eV": -3.04, "lower_mark_eV": -5.9, "upper_mark_eV": -0.7}}, "states_at_the_fermi_level_per_eV_per_atom": 0.68, "mean_states_per_eV_per_atom_in_ranges_from_the_fermi_level": {"−1.5 to 0 eV": 0.77, "−0.3 to 0 eV": 0.63, "0 to 0.3 eV": 0.67, "0 to 1.5 eV": 0.65}, "shares_at_the_fermi_level_percent": {"Rh 4d": 28, "Ge 4p": 24, "Ti 3d": 19, "La 5d": 18, "La 4f": 3, "Ge 4s": 2, "the rest": 5}, "states_at_the_fermi_level_per_eV_per_atom_of_its_element": {"La 5d": 0.61, "La 4f": 0.11, "Ti 3d": 1.32, "Rh 4d": 0.64, "Ge 4s": 0.039, "Ge 4p": 0.4}}, "ground_state": {"method": "r²SCAN", "program": "our DFT code", "energy_above_hull_meV_per_atom": 67, "magnetic_order": "none"}, "notes_on_the_results": {"notes": ["Within 1.5 eV of the Fermi level the density of states, per eV and atom and averaged over about 0.1 eV, is highest (1.02) at −1.20 eV. Within 1.5 eV of the Fermi level it is lowest (0.27) at +0.60 eV."]}, "run_times": {"this_property": ["Our DFT code, r²SCAN single point with density of states (10 atoms, 256 k-points, 1,792-point k-mesh for the density of states): 35 s on 16 vCPUs (AMD EPYC)."]}}